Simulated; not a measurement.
{"formula": "AgBiF4", "space_group": "I4_1/amd", "property": "surface energy and band edges", "of": {"face": "(1 0 1)", "termination": "half a plane of F, with Ag at 0.64 Å beneath it as cut"}, "method": {"name": "r²SCAN on a slab, with HSE06 for the band edges that are marked so", "program": "dft", "known_error": "In our tests on ten faces, ionisation energies were on average 0.4 eV off in HSE06 and 0.8 in r²SCAN, and up to 1.1 and 1.7 too low (MgO), and seven faces' affinities 0.3 and 0.4 eV off on average, and up to 0.9 and 1.2; the surface energy is untested."}, "notes": ["The cut leaves half of one plane on each side, and a face that ends in a whole plane can have very different values.", "The cut breaks 16.8 Ag–F (2.53 Å) and 5.6 Bi–F (2.38 Å) bonds per nm², for the two new faces together.", "The slab is bare and stoichiometric. A learned potential (PET-OMat) chose its cut and starting positions, from which r²SCAN relaxed it, with its middle held. A reconstruction may have been missed.", "The remaining notes are on the crystal's structure and ground state.", "r²SCAN puts Cu's and Ag's filled d levels too high, so such a compound's gap is typically 1 to 2 eV too narrow, and can close.", "With spin–orbit coupling a gap in r²SCAN is usually too narrow, so it needn't be nearer the real one than the gap without."], "structure": {"origin_choice": 2, "cell": {"a": 5.708, "c": 11.148}, "sites": [["Ag", "4a", 0, 0.75, 0.125], ["Bi", "4b", 0, 0.25, 0.375], ["F", "16f", 0.2728, 0, 0]], "relaxed_in": "r²SCAN", "starting_structure": "a calculated one from the Open Quantum Materials Database", "slab": {"atoms": 96, "thickness_A": 20.3, "surface_cell": {"a": 5.71, "b": 12.52, "gamma": 90.0}}}, "values": {"surface_energy_J_per_m2": 0.42, "ionisation_energy_eV": 6.44, "electron_affinity_eV": 3.06, "ionisation_energy_hse06_eV": 7.49, "electron_affinity_hse06_eV": 2.72, "gap_at_face_eV": 3.38, "tensile_surface_stress_averaged_over_directions_N_per_m": -0.2, "outer_atoms_move_out_from_slab_middle_A": {"F": -0.25}}, "ground_state": {"method": "r²SCAN", "program": "dft", "energy_above_hull_meV_per_atom": 17, "magnetic_order": "none"}, "notes_on_the_results": {"notes": ["The values leave out spin–orbit coupling, which takes the crystal's gap from 3.38 to 2.80 eV, and can move both band edges."]}, "run_times": {"this_property": ["The learned potential PET-OMat, first guess at the structure, which DFT may not use (12 atoms): 13 s on 4 vCPUs (AMD EPYC).", "The learned potential PET-OMat, screening and relaxations of candidate slabs, 3 runs (at most 128 atoms): from 63 s (1 face) to 7.2 min (12 faces) on 16 vCPUs (AMD EPYC), summing to 10 min.", "r²SCAN relaxation in a fixed cell, 6 runs (cell with vacuum): from 18 s (36 atoms, 9 k-points, 6 steps) to 87 s (48 atoms, 6 k-points, 8 steps) on 16 vCPUs, summing to 4.2 min.", "r²SCAN single point, 6 runs (cell with vacuum): from 8 s (48 atoms, 9 k-points) to 66 s (72 atoms, 9 k-points) on 16 vCPUs (AMD EPYC), summing to 2.7 min.", "r²SCAN single point, 6 runs: from 4 s (12 atoms, 54 k-points) to 19 s (48 atoms, 4 k-points, cell with vacuum) on 4 vCPUs (AMD EPYC), summing to 69 s.", "r²SCAN single point with band energies, 3 runs (cell with vacuum): from 26 s (60 atoms, 9 k-points, bands at 20 k-points) to 3.2 min (96 atoms, 8 k-points, bands at 18 k-points) on 16 vCPUs, summing to 4.4 min.", "r²SCAN single point with band energies, 2 runs (12 atoms, bands at 1 k-point): 3 s (32 k-points) and 3 s (75 k-points) on 4 vCPUs (AMD EPYC).", "HSE06 single point with band energies (12 atoms, 32 k-points, bands at 2 k-points): 12 s on 16 vCPUs (Intel Xeon).", "HSE06 single point, 3 runs (cell with vacuum): from 19 s (36 atoms, 4 k-points) to 66 s (72 atoms, 3 k-points) on 16 vCPUs (AMD EPYC), summing to 2.1 min.", "Together these used 6.4 vCPU-hours.", "These runs were for 3 cuts of its faces together."]}}